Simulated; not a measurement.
{"formula": "GaAl(BO3)2", "space_group": "R-3", "property": "spin–orbit splittings at the band edges", "method": {"name": "r²SCAN with spin–orbit coupling", "program": "dft", "known_error": "In our tests on 11 semiconductors with no atom heavier than tellurium, r²SCAN's split-off energies were typically 5% under the measured ones (in Carrier and Wei, arXiv:cond-mat/0403409), while its gaps are usually too narrow, and its spin splittings have had only one test against measurement (Sakano et al., arXiv:1205.3005)."}, "notes": ["The bands, and so the gap, were made self-consistent with spin–orbit coupling, with no atom moved.", "The crystal has an inversion, which with time reversal keeps every level twofold, so no band's spins are split.", "The remaining notes are on the crystal's structure and ground state.", "The gap in r²SCAN is typically 20 to 30% too narrow, by our tests."], "values": {"r²SCAN_gap_without_the_coupling_eV": 5.86, "r²SCAN_gap_with_the_coupling_eV": 5.85, "valence_top_at": "Γ", "conduction_bottom_at": "Γ", "valence_spin_splitting_meV": 0, "valence_spin_splitting_coefficient_α_eV_Å": 0, "conduction_spin_splitting_meV": 0, "conduction_spin_splitting_coefficient_α_eV_Å": 0}, "structure": {"cell": {"a": 4.519, "c": 13.97}, "sites": [["Ga", "3a", 0, 0, 0], ["Al", "3b", 0, 0, 0.5], ["B", "6c", 0, 0, 0.2482], ["O", "18f", 0.0094, 0.3092, 0.2482]], "relaxed_in": "r²SCAN", "starting_structure": "a calculated one from the Alexandria database"}, "ground_state": {"method": "r²SCAN", "program": "dft", "energy_above_hull_meV_per_atom": 0, "magnetic_order": "none"}, "notes_on_the_results": {"notes": ["Without the coupling, neither edge is a threefold level that lies clear of the other bands, so no split-off energy is given."]}, "run_times": {"this_property": ["r²SCAN+SOC single point with band energies (10 atoms, 100 k-points, with a search for the band edges over many further k-points): 5 s on 16 vCPUs (AMD EPYC)."]}}